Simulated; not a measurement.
{"formula": "Sr2PaO4", "space_group": "Pbam", "property": "magnetic ordering temperature, exchange couplings and magnons", "method": {"name": "r²SCAN fit to collinear orders' energies, with a classical Monte Carlo", "program": "The DFT code and UppASD 6.0.2", "known_error": "Our tests had too few crystals with such spins to give its error."}, "notes": ["The couplings are from the energies of collinear orders, with the relaxed crystal held. 13 runs were made, in cells of up to 28 atoms. The k-meshes have 48 to 96 points.", "The Curie–Weiss temperature is much rougher than an ordering temperature, and can have the wrong sign where couplings compete.", "With the same couplings, quantum spins S would have mean-field and Curie–Weiss temperatures (S + 1)/S times as large as these classical ones.", "The remaining notes are on the crystal's structure and ground state.", "Few compounds of Pa have been made, so a missing competing phase is likelier than usual.", "A partly filled 5f shell has several states in r²SCAN, and a calculation can end in one that is up to 0.1 eV per atom above the lowest, with another gap and another ranking of the magnetic orders.", "r²SCAN puts the filled 5f levels of protactinium too high and the empty ones too low, so the real gap may be much wider than r²SCAN's, as it was by 1.5 to 2 eV in our tests of three dioxides.", "The ground state's two gaps alone don't show whether spin–orbit coupling has inverted the bands.", "r²SCAN can choose the wrong magnetic order, or give one to a crystal that really has none."], "caution": "Some of these results are doubtful; see the notes after them.", "values": {"neel_temperature_K": null}, "structure": {"cell": {"a": 6.142, "b": 10.38, "c": 3.637}, "sites": [["Sr", "4g", 0.0619, 0.3205, 0], ["Pa", "2b", 0, 0, 0.5], ["O", "4g", 0.2206, 0.0478, 0], ["O", "4h", 0.145, 0.8059, 0.5]], "relaxed_in": "r²SCAN", "starting_structure": "a calculated one from the Alexandria database"}, "ground_state": {"method": "r²SCAN", "program": "dft", "energy_above_hull_meV_per_atom": 0, "magnetic_order": "antiferromagnetic"}, "notes_on_the_results": {"notes": ["Because of the f moments of Pa, none of the figures below is given as a value.", "They are fitted to E = −Σ J e·e over pairs of unit vectors, so a positive J favours parallel spins. There are 5 couplings, out to 7.1 Å, which take in those of longer bonds. The model lacks a coupling between spins two steps apart along a row of neighbours, at 7.3 Å, which no order in a merely doubled cell can show. The fit misses the energies by 0.11 meV per spin, where those energies span 5.9 meV per spin. So large a misfit could hide weak couplings that matter, so the results are rough. The spins are Pa 1.0 μB, by the orders' net moments. Spin–orbit coupling is left out, and the functional describes the f moments of Pa badly, so what follows may be far from the truth.", "The chief couplings in meV, each with the first atom's number of such neighbours and how their spins lie: Pa–Pa −1.35 (2 at 3.64 Å, opposed), +0.38 (4 at 6.03 Å, half opposed), −1.16 (2 at 6.14 Å, opposed), +0.03 (8 at 7.04 Å, half opposed), +0.47 (4 at 7.14 Å, parallel).", "All of one atom's couplings add up to: Pa +6.91 meV. In such a sum each counts as positive where it favours this order. In the model, parallel spins lie 4.2 meV per spin above this order, with the structure held.", "This order isn't quite stable in the model, but cooling it in UppASD finds nothing that is lower by a thousandth of its energy.", "In a classical Monte Carlo (UppASD) it orders at 12 K, against 27 K in mean field. In one direction its order has next to no stiffness, since its layers or chains are hardly coupled or since couplings cancel, and a lone layer or chain of such spins never quite orders. So the Monte Carlo's figure is only an estimate: the temperature at which the order spreads across the finite sample that was simulated, or across one of its layers. Whether and where the real crystal orders would depend on its anisotropy and on quantum fluctuations, which are left out. The Curie–Weiss temperature is −5.5 K for these classical spins.", "Since this order isn't stable in the model, it has no magnons.", "The fit has strong couplings of opposite signs at about 6.0 Å. They may stand in for a longer bond that it lacks, in which case its ordering temperature and magnons may be far off.", "The remaining notes are on the crystal's structure and ground state.", "The ground state's moments on protactinium are the spins alone, without the orbital moments that spin–orbit coupling brings. The real moments on protactinium, and their order, may be quite different, or they may vanish."]}, "run_times": {"this_property": ["r²SCAN single point, 12 runs (spin-polarised): from 12 s (14 atoms, 96 k-points) to 48 s (28 atoms, 48 k-points) on 16 vCPUs (Intel Xeon), summing to 5.5 min.", "r²SCAN single point (14 atoms, 96 k-points, spin-polarised): 42 s on 4 vCPUs (Intel Xeon).", "UppASD, classical Heisenberg Monte Carlo temperature scan with the model's ground state (4 spins and 40 couplings per cell, supercells of some thousands of spins): 36 s on 16 vCPUs (AMD EPYC).", "Together these used 1.7 vCPU-hours."]}}